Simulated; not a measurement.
{"formula": "BaCrF5", "space_group": "C2/c", "property": "phonon spectrum", "method": {"name": "harmonic phonons by finite displacements in r²SCAN+U", "program": "Our DFT code for the forces and phonopy 4.13 for the interpolation, with our own scripts for the force constants and sums", "known_error": "In our tests of r²SCAN, 11 of 136 crystals with a measured structure had an imaginary mode, and in 7 crystals whose lowest mode was at 20i to 73i cm⁻¹, VASP's lay within 9 cm⁻¹ of it."}, "notes": ["The force constants are from frozen waves at 6 distinct wavevectors, on a superlattice that is at least 11 Å across.", "The LO–TO splitting is from Born charges and ε∞ found by perturbation theory in our DFT code with PBEsol+U, on the crystal as relaxed in PBEsol+U, with a U of 2.8 eV on Cr, so the longitudinal modes and the highest frequency are less sure than the rest.", "The optical frequencies at Γ are without the shift of the longitudinal modes.", "The zone's boundary is listed only where a wave doubles the cell.", "The dispersion's lines are in the reciprocal axes of the conventional cell, and run from Γ up to the wave that doubles the primitive cell. A point with * is interpolated, which is least sure for the lowest branches, and can make a real mode imaginary. At ζ = 0 the longitudinal modes have their shift for that direction.", "A negative frequency is an imaginary one.", "Wavevectors q are in the reciprocal axes of the conventional cell.", "The remaining notes are on the crystal's structure and ground state.", "In our tests on five chlorides and bromides, the gap in r²SCAN with a U was up to 1.5 eV too narrow. We have tested no fluoride, whose gap may be several eV too narrow.", "r²SCAN+U can choose the wrong magnetic order, or give one to a crystal that really has none."], "caution": "Some of these results are doubtful; see the notes after them.", "values": {"has_imaginary_modes": true, "most_imaginary_frequency_cm-1": -17, "most_imaginary_at": "q = (1, 0, 0)", "highest_frequency_cm-1": 669, "optical_frequencies_at_gamma_cm-1": [-5, 38, 51, 87, 92, 103, 119, 124, 141, 143, 145, 146, 163, 189, 202, 210, 214, 231, 240, 249, 253, 258, 264, 274, 285, 289, 298, 309, 389, 395, 424, 456, 459, 502, 502, 557, 564, 569, 584], "highest_longitudinal_frequency_at_gamma_cm-1": 669, "frequencies_at_zone_boundary_cm-1": {"q = (1, 0, 0)": [-17, 36, 37, 37, 47, 60, 89, 98, 102, 127, 130, 135, 139, 143, 145, 161, 188, 201, 210, 221, 224, 231, 245, 250, 258, 263, 277, 286, 290, 309, 312, 389, 395, 424, 459, 496, 503, 508, 569, 574, 577, 585], "q = (1/2, 1/2, 1/2)": [16, 40, 59, 62, 66, 72, 95, 98, 104, 108, 128, 129, 135, 135, 149, 155, 204, 205, 221, 222, 231, 231, 233, 239, 263, 264, 291, 293, 303, 309, 327, 330, 421, 423, 459, 468, 523, 528, 568, 571, 590, 595], "q = (1/2, 1/2, 0)": [22, 36, 48, 58, 67, 74, 77, 94, 103, 108, 124, 134, 137, 148, 153, 157, 189, 200, 209, 216, 229, 240, 245, 247, 253, 268, 274, 289, 301, 310, 312, 380, 395, 426, 451, 476, 504, 531, 557, 564, 574, 638], "q = (0, 0, 1/2)": [23, 23, 61, 61, 62, 62, 99, 99, 103, 103, 122, 122, 137, 137, 160, 160, 199, 199, 224, 224, 237, 237, 241, 241, 256, 256, 287, 287, 300, 300, 346, 346, 442, 442, 464, 464, 502, 502, 572, 572, 589, 589], "q = (1, 0, 1/2)": [38, 38, 51, 51, 73, 73, 102, 102, 111, 111, 129, 129, 134, 134, 150, 150, 202, 202, 221, 221, 228, 228, 238, 238, 257, 257, 297, 297, 301, 301, 336, 336, 425, 425, 474, 474, 506, 506, 565, 565, 595, 595]}, "dispersion_cm-1": {"(ζ, 0, 0)": {"ζ = 0": [-5, 0, 0, 0, 38, 51, 87, 92, 103, 122, 124, 141, 143, 145, 163, 181, 189, 202, 210, 214, 231, 240, 249, 253, 258, 264, 274, 285, 289, 300, 309, 389, 395, 425, 456, 459, 502, 502, 564, 569, 584, 670], "ζ = 1/2*": [-2, 22, 27, 39, 50, 66, 89, 96, 102, 121, 133, 137, 138, 139, 158, 162, 189, 202, 210, 216, 232, 235, 244, 252, 260, 263, 278, 286, 290, 300, 311, 389, 394, 425, 466, 475, 503, 506, 555, 562, 577, 646], "ζ = 1": [-17, 36, 37, 37, 47, 60, 89, 98, 102, 127, 130, 135, 139, 143, 145, 161, 188, 201, 210, 221, 224, 231, 245, 250, 258, 263, 277, 286, 290, 309, 312, 389, 395, 424, 459, 496, 503, 508, 569, 574, 577, 585]}, "(0, ζ, 0)": {"ζ = 0": [-5, 0, 0, 0, 38, 51, 87, 92, 103, 119, 133, 141, 143, 146, 158, 179, 189, 202, 210, 221, 231, 240, 249, 253, 259, 263, 276, 285, 289, 298, 309, 392, 395, 425, 456, 459, 502, 557, 564, 569, 575, 611], "ζ = 1/2*": [30, 34, 48, 52, 62, 73, 76, 97, 101, 110, 128, 138, 139, 144, 153, 156, 189, 200, 209, 215, 234, 235, 244, 247, 250, 268, 271, 289, 307, 308, 313, 380, 395, 425, 458, 460, 504, 563, 565, 571, 579, 594], "ζ = 1": [-17, 36, 37, 37, 47, 60, 89, 98, 102, 127, 130, 135, 139, 143, 145, 161, 188, 201, 210, 221, 224, 231, 245, 250, 258, 263, 277, 286, 290, 309, 312, 389, 395, 424, 459, 496, 503, 508, 569, 574, 577, 585]}, "(0, 0, ζ)": {"ζ = 0": [-5, 0, 0, 0, 38, 51, 87, 103, 104, 120, 124, 141, 143, 145, 152, 163, 189, 202, 210, 214, 231, 240, 249, 253, 258, 264, 274, 289, 297, 309, 323, 389, 425, 456, 459, 460, 502, 503, 564, 569, 584, 594], "ζ = 1/4*": [14, 26, 33, 37, 57, 63, 83, 96, 114, 121, 122, 128, 132, 145, 156, 163, 191, 209, 209, 219, 233, 237, 244, 250, 257, 262, 279, 292, 296, 306, 329, 372, 432, 451, 461, 463, 502, 502, 567, 571, 585, 592], "ζ = 1/2": [23, 23, 61, 61, 62, 62, 99, 99, 103, 103, 122, 122, 137, 137, 160, 160, 199, 199, 224, 224, 237, 237, 241, 241, 256, 256, 287, 287, 300, 300, 346, 346, 442, 442, 464, 464, 502, 502, 572, 572, 589, 589]}}, "density_of_states": {"bin_width_cm-1": 40, "percent_of_modes": [5, 9, 10, 14, 3, 14, 9, 10, 2, 2, 4, 5, 3, 2, 7, 1, 0], "percent_imaginary": 0.2}, "mean_frequency_cm-1": null, "zero_point_energy_meV_per_atom": null, "vibrational_entropy_J_per_K_mol_atoms": null, "isochoric_heat_capacity_J_per_K_mol_atoms": null}, "structure": {"cell": {"a": 9.626, "b": 7.073, "c": 7.866, "beta": 113.99}, "sites": [["Ba", "4e", 0, 0.4516, 0.25], ["Cr", "4a", 0, 0, 0], ["F", "4e", 0, 0.0545, 0.25], ["F", "8f", 0.0226, 0.2662, 0.975], ["F", "8f", 0.2116, 0.0323, 0.6085]], "relaxed_in": "r²SCAN+U (U = 1 eV on Cr)", "starting_structure": "a calculated one from the Alexandria database"}, "ground_state": {"method": "r²SCAN+U", "program": "our DFT code", "energy_above_hull_meV_per_atom": 95, "magnetic_order": "antiferromagnetic"}, "notes_on_the_results": {"notes": ["There are imaginary modes at 2 of the 6 wavevectors that were calculated. The lowest calculated mode is 17i cm⁻¹ at the zone-boundary point q = (1, 0, 0). It has 50% of its kinetic energy on Ba, 32% on F and 18% on Cr, and moves the atoms mostly along c. So the crystal would probably distort at 0 K, unless zero-point motion prevents it. Heat can make such a structure stable, which harmonic phonons can't show.", "The sums over the modes don't count as values, since they need every mode to be real. With every imaginary mode, which is 0.2% of all, taken as a real one of the same size, the sums over the zone give a mean frequency of 258 cm⁻¹, a zero-point energy of 47.9 meV per atom, and at 298 K an entropy of 28.3 and a heat capacity of 21.3 J/(K·mol of atoms). The lowest gap in the spectrum runs from 181 to 188 cm⁻¹.", "The forces are those of its calculated antiferromagnetic order at 0 K.", "The remaining notes are on the crystal's structure and ground state.", "The crystal lies 95 meV per atom above another structure of this formula, one from the Materials Project in space group P2_12_12_1.", "In rougher runs, whose k-points may differ, another magnetic order lies only 3.0 meV per Cr above the one that is given, and has a gap in r²SCAN+U that is about 0.4 eV narrower."]}, "run_times": {"this_property": ["Our DFT code, r²SCAN+U single point, 108 runs (spin-polarised): from 15 s (14 atoms, 96 k-points) to 94 s (28 atoms, 48 k-points) on 16 vCPUs, summing to 87 min.", "Our DFT code, PBEsol+U single point (14 atoms, 45 k-points, spin-polarised): 28 s on 4 vCPUs (Intel Xeon).", "Our DFT code, PBEsol+U single point (14 atoms, 192 k-points, spin-polarised): 29 s on 16 vCPUs (Intel Xeon).", "Our DFT code, PBEsol+U relaxation (14 atoms, 45 k-points, spin-polarised, 8 steps): 14 s on 16 vCPUs (Intel Xeon).", "Our DFT code, PBEsol+U single point with band energies, 2 runs (14 atoms, 192 k-points, spin-polarised): 41 s (bands at 91 k-points) and 78 s (bands at 179 k-points) on 16 vCPUs (Intel Xeon).", "Our DFT code, PBEsol+U DFPT permittivity and Born charges with their ground state (14 atoms, 75 k-points, further k-points of its own for the field's response, spin-polarised): 75 s on 16 vCPUs (Intel Xeon).", "phonopy, phonon spectrum and thermal properties from given force constants (14 atoms): 4 s on 4 vCPUs (AMD EPYC).", "phonopy, phonon density of states from given force constants (14 atoms): 2 s on 4 vCPUs (AMD EPYC).", "phonopy, phonon dispersion from given force constants (14 atoms): 1 s on 4 vCPUs (AMD EPYC).", "Together these used 24 vCPU-hours."]}}